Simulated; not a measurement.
{"formula": "Tl3Cd2MnCl9", "space_group": "P-3m1", "property": "altermagnetism and spin splitting", "method": {"name": "r²SCAN+U+rVV10 (U = 1.7 eV on Mn)", "program": "dft", "known_error": "Its classing of a given order agreed with a second analysis for all 137 antiferromagnets in our tests, so it is as sure as the calculated order and structure."}, "notes": ["These values belong to the calculated collinear order, which may well not be the real one, and another order would have others.", "The values leave out spin–orbit coupling.", "The remaining notes are on the crystal's structure and ground state.", "In our tests on five chlorides and bromides, the gap in r²SCAN with a U was up to 1.5 eV too narrow.", "r²SCAN+U+rVV10 can choose the wrong magnetic order, or give one to a crystal that really has none."], "structure": {"cell": {"a": 7.204, "c": 8.822}, "sites": [["Tl", "1a", 0, 0, 0], ["Tl", "2d", "1/3", "2/3", 0.3296], ["Cd", "2d", "1/3", "2/3", 0.8276], ["Mn", "1b", 0, 0, 0.5], ["Cl", "3e", 0.5, 0, 0], ["Cl", "6i", 0.1633, 0.8367, 0.6628]], "relaxed_in": "r²SCAN+U+rVV10 (U = 1.7 eV on Mn)", "starting_structure": "a calculated one from the Alexandria database"}, "values": {"is_altermagnet": false, "largest_spin_moment_within_a_sphere_μB": 4.44}, "ground_state": {"method": "r²SCAN+U+rVV10", "program": "dft", "energy_above_hull_meV_per_atom": 43, "magnetic_order": "antiferromagnetic"}, "notes_on_the_results": {"notes": ["In the calculated order, spins are opposed in 2/3 of the Mn–Mn pairs at 7.20 Å and in all at 8.82 Å. The real crystal's pattern can be another.", "It isn't an altermagnet, since a translation takes one spin's atoms to the other's, which makes the two spins' bands the same at every k-point. None of the orders that were searched is one."]}}